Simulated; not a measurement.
{"formula": "CsAcO2", "space_group": "R-3m", "property": "Bader charges", "method": {"name": "r²SCAN, with Bader's analysis of the density", "program": "our DFT code", "known_error": "In our tests on over 100 crystals, our DFT code's and VASP's mean charges of an element differed by 0.01 e in the median, and by about 0.3 e at most, in perchlorates, where our DFT code's match a calculation with all the electrons."}, "notes": ["A Bader charge is not an oxidation state: in a salt it's usually smaller, and in an alloy it also counts how the atoms share the space.", "Our own script averages the atoms' charges, and gives any maximum of the density on a bond between two like atoms of a non-metal or metalloid to those atoms.", "The values leave out spin–orbit coupling.", "The remaining notes are on the crystal's structure and ground state.", "The gap in r²SCAN is typically 20 to 30% too narrow, by our tests.", "With spin–orbit coupling a gap in r²SCAN is usually too narrow, so it needn't be nearer the real one than the gap without."], "values": {"mean_charges_e": {"Cs": 0.79, "Ac": 2.18, "O": -1.48}, "mean_basin_volumes_Å3": {"Cs": 33.4, "Ac": 22.9, "O": 17.6}}, "structure": {"cell": {"a": 3.902, "c": 20.851}, "sites": [["Cs", "3a", 0, 0, 0], ["Ac", "3b", 0, 0, 0.5], ["O", "6c", 0, 0, 0.225]], "relaxed_in": "r²SCAN", "starting_structure": "a calculated one from the Open Quantum Materials Database"}, "ground_state": {"method": "r²SCAN", "program": "our DFT code", "energy_above_hull_meV_per_atom": 0, "magnetic_order": "none"}, "run_times": {"this_property": ["Our DFT code, r²SCAN single point with Bader charges (4 atoms, 500 k-points): 9 s on 4 vCPUs (Intel Xeon)."]}}